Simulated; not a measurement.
{"formula": "CaSc4S6", "space_group": "Cmcm", "property": "electric field gradients and quadrupole couplings", "method": {"name": "r²SCAN", "program": "dft", "known_error": "In our tests on 74 crystals, 83 quadrupole couplings of various elements lay typically 10% from the measured ones, and within 25% four times in five, though small ones can be far off."}, "notes": ["The gradients are for atoms at rest. Vzz is the tensor's principal value of largest size. A coupling is the size of eQVzz/h, for the isotope's tabulated quadrupole moment Q (Stone, IAEA, INDC(NDS)-0833, 2021). A site's number counts its element's sites in the structure's order."], "caution": "Some of these results are doubtful; see the notes after them.", "structure": {"cell": {"a": 3.705, "b": 12.192, "c": 19.153}, "sites": [["Ca", "4c", 0, 0.1561, 0.25], ["Sc", "8f", 0, 0.0946, 0.629], ["Sc", "8f", 0, 0.3631, 0.5407], ["S", "4a", 0, 0, 0], ["S", "4c", 0, 0.8242, 0.25], ["S", "8f", 0, 0.2715, 0.0836], ["S", "8f", 0, 0.4569, 0.6597]], "relaxed_in": "r²SCAN", "starting_structure": "a calculated one from the Alexandria database"}, "values": {"sites": {"Ca": {"Vzz_1e21_V_per_m2": 3.09, "asymmetry": 0.35, "isotope": "43Ca", "quadrupole_coupling_size_MHz": 3.05, "highest_NQR_line_MHz": 0.645}, "Sc1": {"Vzz_1e21_V_per_m2": 0.59, "asymmetry": 0.25, "Vzz_axis": "towards a neighbouring S", "isotope": "45Sc", "quadrupole_coupling_size_MHz": 3.13, "highest_NQR_line_MHz": 0.666}, "Sc2": {"Vzz_1e21_V_per_m2": -1.83, "asymmetry": 0.09, "Vzz_axis": "towards a neighbouring S", "isotope": "45Sc", "quadrupole_coupling_size_MHz": 9.73, "highest_NQR_line_MHz": 2.08}, "S1": {"Vzz_1e21_V_per_m2": 0.78, "asymmetry": 0.41, "isotope": "33S", "quadrupole_coupling_size_MHz": 1.32, "highest_NQR_line_MHz": 0.676}, "S2": {"Vzz_1e21_V_per_m2": -2.72, "asymmetry": 0.76, "isotope": "33S", "quadrupole_coupling_size_MHz": 4.57, "highest_NQR_line_MHz": 2.5}, "S3": {"Vzz_1e21_V_per_m2": -0.8, "asymmetry": 0.84, "isotope": "33S", "quadrupole_coupling_size_MHz": 1.35, "highest_NQR_line_MHz": 0.749}, "S4": {"Vzz_1e21_V_per_m2": -1.23, "asymmetry": 0.46, "isotope": "33S", "quadrupole_coupling_size_MHz": 2.06, "highest_NQR_line_MHz": 1.07}}}, "ground_state": {"method": "r²SCAN", "program": "dft", "energy_above_hull_meV_per_atom": 36, "magnetic_order": "none"}, "notes_on_the_results": {"notes": ["At Sc1, a coarser mesh of k-points changes the gradient by 6%.", "At Ca, S1, S2, S3 and S4, a coarser mesh of k-points may change the gradient by up to a quarter, or by 0.04 × 10²¹ V/m² where it is small.", "Where the asymmetry is near 1, Vzz's sign and axis say little."]}, "run_times": {"this_property": ["r²SCAN single point with electric field gradients, 2 runs (22 atoms): 13 s (216 k-points) and 26 s (432 k-points) on 16 vCPUs (AMD EPYC)."]}}